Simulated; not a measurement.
{"property": "XPS core-level shifts at a defect", "host": "rock-salt MgO", "formula": "MgO", "space_group": "Fm-3m", "defect": "F on a site of O next to a vacancy of Mg", "symbol": "F_O–v_Mg(-1)", "charge": -1, "series": ["Core-level shifts of F in rock-salt MgO", "Core-level shifts of the host's atoms around a guest on a site of O next to a vacancy of Mg in rock-salt MgO"], "method": "Every value is calculated by DFT, and not measured, in the plane-wave PAW program VASP 6.6.1. The cell has 160 sites, on a lattice from r²SCAN in our DFT code, with one mean-value k-point, a cutoff of 410 eV and the PAW files F, Mg_GW and O. The start is the lowest state of this charge in an earlier search of many sites, shapes and spins, in r²SCAN and HSE06. Its relaxation is in the meta-GGA r²SCAN, as a closed shell. That state's bonds, charges and core levels are used to choose at most three atoms, within 5.5 Å of the defect. On that structure, r²SCAN, the screened hybrid HSE06 and the GGA PBEsol give each one's binding energy as the difference of two total energies (ΔSCF), without and with a whole core hole. Its electron leaves the cell, the valence electrons relax, and the atoms and the other core electrons are held. The hole has no spin, and there is no spin–orbit coupling. Such an energy holds a constant of the PAW file, so only its shift is given, from a reference in the same supercell. Our own code aligns each cell with the perfect one by its far atoms' core levels, and takes out the potential of a charged defect's images, as Kumagai and Oba's point charges (Phys. Rev. B 89, 195205) in the crystal's calculated static permittivity. Bader charges are from critic2, with the smooth valence density summed in the whole density's basins, so they can differ from all-electron ones. The warm-ups start from neutral atoms' density, which in a charged cell draws a harmless warning from VASP's mixer (BRMIX).", "definitions": "A positive shift is to a higher binding energy. It's that between two peaks of one sample, with one Fermi level, in the limit of few defects. A defect that moves the Fermi level also moves all the peaks together, which isn't counted. A charged defect's own potential is counted, with no screening by free carriers or by a nearby defect of the other sign. The initial-state part is from the Kohn–Sham core level in the ground state, and the screening part is the rest, which is negative where the electrons screen the hole better than at the reference. The final state is the one that an SCF with a closed shell reached, and there are no satellites, widths or intensities. Few atoms lie beside a dilute defect, so a shift doesn't show that its peak could be seen. A small v is a vacancy.", "lab_check": "This method missed its lab check, whose mark was a mean miss of 25%. On 36 shifts of a host's atom with one or two known bonds changed, r²SCAN's mean miss was 0.63 eV, or 56% of the measured shifts' mean size (59% in HSE06 and 52% in PBEsol). Of the 34 that were measured at 0.3 eV or more, it gave 33 the right sign and 1 almost no shift, but it gave the smaller shift of Si–H in silicon the wrong sign. All are lines of O, C, Si, Ge or As, so no metal's line was checked, and none was measured at a lone defect in a bulk crystal. They are of the same bond at a surface, at an interface or in a film, where its strain, screening and charge differ. Our shift was too large in 13 of the 14 where our defect was charged (mostly O–H), and too small in 15 of the 22 where it was neutral. On 6 shifts between two forms of a guest, mostly in heavily doped or implanted samples, r²SCAN's mean miss was 2.55 eV (89%), with every sign right. Most of that miss is from two shifts in SiO₂ between forms of opposite charge, which it made about 2.5 times too large.", "known_error": "In our tests in r²SCAN, a cell about twice as large moved 35 shifts at 16 charged defects by a mean 0.02 eV (1.5% of their mean size) and at most 0.08, and 12 shifts at 6 neutral ones by a mean 0.04 eV (6%) and at most 0.15, at a deep defect in silicon. A cutoff of 600 eV with harder PAW files for the light elements moved 20 shifts by a mean 0.01 eV (0.7%). Like atoms' core levels in the perfect cells differ by up to 0.04 eV, and mostly by under 0.01, so a shift of under 0.1 eV means little. Searching 61 defects again, with three times the random moves, found a lower state at 7 of their 183 stable charges (4%).", "notes": ["In our test on one pair of gas molecules, the frozen core of this PAW file for Mg made the Mg 2p shift 13% larger than all-electron ΔSCF's in PySCF."], "lines": [{"line": "F 1s", "atom": "F1", "which": "the defect's own F", "neighbours_in_r²SCAN": "5 Mg at 2.06 to 2.18 Å", "Bader_charge_in_r²SCAN_e": -0.92, "against": "the line of F_O(+1) in the same crystal", "shift_eV": {"r²SCAN": -1.26, "HSE06": -1.24, "PBEsol": -1.21}, "agreement_between_methods": "The three methods agree on the sign. They span 0.05 eV, or 4% of their mean size.", "parts_in_r²SCAN_eV": {"initial_state": -1.39, "screening": 0.13}, "alignment_and_images_included_in_r²SCAN_eV": -0.8, "reference_sites_in_r²SCAN": [{"neighbours": "6 Mg at 2.21 Å", "Bader_charge_e": -0.94}]}, {"line": "Mg 2p", "atom": "Mg4", "which": "the Mg whose bonds the defect changes most, or one of several such, which is on or near a site of its own, 2.2 Å from the nearest part of the defect", "neighbours_in_r²SCAN": "5 O at 2.02 to 2.14 Å and 1 F at 2.18 Å", "Bader_charge_in_r²SCAN_e": 1.67, "against": "the line of Mg in the perfect crystal", "shift_eV": {"r²SCAN": 0.0, "HSE06": 0.01, "PBEsol": 0.0}, "agreement_between_methods": "The three methods agree that it's within 0.1 eV of zero. They span 0.01 eV.", "parts_in_r²SCAN_eV": {"initial_state": -0.06, "screening": 0.06}, "alignment_and_images_included_in_r²SCAN_eV": -0.41, "reference_sites_in_r²SCAN": [{"neighbours": "6 O at 2.10 Å", "Bader_charge_e": 1.67}]}, {"line": "O 1s", "atom": "O7", "which": "the O whose bonds the defect changes most, or one of several such, which is on or near a site of its own, 2.2 Å from the nearest part of the defect", "neighbours_in_r²SCAN": "5 Mg at 1.98 to 2.05 Å", "Bader_charge_in_r²SCAN_e": -1.64, "against": "the line of O in the perfect crystal", "shift_eV": {"r²SCAN": -1.16, "HSE06": -1.14, "PBEsol": -1.11}, "agreement_between_methods": "The three methods agree on the sign. They span 0.05 eV, or 4% of their mean size.", "parts_in_r²SCAN_eV": {"initial_state": -1.24, "screening": 0.08}, "alignment_and_images_included_in_r²SCAN_eV": -0.4, "reference_sites_in_r²SCAN": [{"neighbours": "6 Mg at 2.10 Å", "Bader_charge_e": -1.67}]}], "structure_in_r²SCAN": {"shape": "One F lies on a 6-fold site of O, with 5 Mg at 2.06 to 2.18 Å. A 6-fold site of Mg is empty, 2.23 Å from the F.", "largest_force_eV_per_Å": 0.03, "nearest_and_most_shifted_atoms": {"columns": "atom, x, y and z (Å from the defect's middle), Bader charge (e), and initial-state shift (eV; F 1s, Mg 2p and O 1s) from its own site in the perfect crystal, or for one of the defect's own atoms from its reference", "rows": ["F1 1.114 0.000 0.001 -0.92 -1.39", "Mg2 3.174 0.001 0.001 +1.67 -0.01", "Mg3 0.926 -0.001 2.169 +1.67 -0.05", "Mg4 0.929 -2.170 -0.001 +1.67 -0.06", "Mg5 0.927 0.000 -2.169 +1.67 -0.05", "Mg6 0.928 2.173 -0.001 +1.67 -0.05", "O7 -3.348 0.000 -0.001 -1.64 -1.24", "O8 -1.092 0.001 2.236 -1.64 -1.12", "O9 -1.091 0.001 -2.238 -1.64 -1.12", "O10 -1.092 -2.239 -0.001 -1.64 -1.12", "O11 -1.092 2.241 -0.002 -1.64 -1.12", "O12 3.069 0.000 -2.083 -1.67 -0.18", "O13 3.069 0.002 2.085 -1.67 -0.18", "O14 3.070 -2.085 0.001 -1.67 -0.19", "O15 3.071 2.086 0.000 -1.67 -0.19", "Mg16 -3.144 0.000 2.031 +1.67 -0.51", "Mg17 -5.329 0.000 -0.002 +1.66 -0.65", "Mg18 -1.123 0.000 -4.228 +1.66 -0.60", "Mg19 -1.126 0.001 4.228 +1.66 -0.61"]}, "references": {"F_O(+1)": "One F lies on a 6-fold site of O, with 6 Mg at 2.21 Å."}, "primitive_cell_Å": ["2.1019 -2.1019 0.0000", "-2.1019 0.0000 -2.1019", "2.1019 2.1019 0.0000"], "supercell_matrix": [[1, 4, 5], [-1, -2, 3], [3, -2, -1]], "nearest_image_Å": 12.6}, "run_times": ["r²SCAN relaxation in VASP, with core levels and a triplet's single point, 2 runs (159 to 160 atoms): 283 to 287 s each on 16 vCPUs (AMD EPYC, Intel Xeon).", "r²SCAN relaxation of the perfect cell in VASP, with core levels and Bader charges (160 atoms): 262 s on 16 vCPUs (AMD EPYC).", "r²SCAN single point in VASP, and its Bader charges in critic2, 3 runs (159 to 160 atoms): 165 to 300 s each on 16 vCPUs (AMD EPYC).", "r²SCAN single points without a core hole and with each, in VASP, from a semilocal warm-up, 4 runs (159 to 160 atoms): 244 to 904 s each on 16 vCPUs (AMD EPYC).", "HSE06 single point without a core hole, in VASP, from a semilocal warm-up, 3 runs (159 to 160 atoms): 462 to 910 s each on 16 vCPUs (AMD EPYC, Intel Xeon).", "HSE06 single point with a core hole, in VASP, from a semilocal warm-up, 6 runs (159 to 160 atoms): 546 to 746 s each on 16 vCPUs (AMD EPYC, Intel Xeon).", "PBEsol single points without a core hole and with each, in VASP, from a semilocal warm-up, 4 runs (159 to 160 atoms): 106 to 235 s each on 16 vCPUs (AMD EPYC).", "PBEsol single point without a core hole, in VASP, from a semilocal warm-up (160 atoms): 59 s on 16 vCPUs (AMD EPYC)."]}